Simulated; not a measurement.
{"title": "On bare α-Al₂O₃(0001), NbF₅ hands one F to one Al atom, while the rest of it bonds to an O atom", "sort": "barrier of a ligand's transfer to an oxide", "process": "A model of a step in thermal atomic layer etching. Materials and reagents are varied systematically, so this pair needn't be a known or workable etch.", "equation": "O* + NbF₅ → O–NbF₄* + F*", "notation": "A star marks what is bound to the surface. Each gas is the one written molecule, though some would condense or form dimers, as those of Al and Ga do strongly.", "surface": "bare α-Al₂O₃(0001). The reacting atom is one of the top Al atoms, chosen for its low coordination. It starts with 3 O as neighbours. Only paths that hand the ligand to that atom were searched.", "series": [{"series": "On oxides, NbF₅ hands one F to a metal atom, while the rest of it bonds to an O atom", "what_changes": "the surface", "here": "bare α-Al₂O₃(0001)"}, {"series": "On bare α-Al₂O₃(0001), a reagent hands one F to one Al atom, while the rest of it bonds to an O atom", "what_changes": "the reagent", "here": "NbF₅"}, {"series": "On bare α-Al₂O₃(0001), MF₅ hands one F to one Al atom, while the rest of it bonds to an O atom", "what_changes": "the central atom M", "here": "Nb"}], "method": {"slab": "The slab was cut from the bulk crystal, with 4 Al–O₃–Al layers, of which the lowest is held. Its back is bare and relaxed. For this record DFT relaxed all but the 35 held atoms of the slab's 140 (Al₅₆O₈₄), in a periodic cell of 12.58 by 12.58 Å at 120° (1.37 nm²) that is 22.5 Å high.", "dft": "Plane-wave PAW DFT, with a cutoff of 570 eV (around which the plane waves fade out), the Γ point alone, Gaussian smearing of 0.02 eV and a dipole correction. Each gas is one molecule in a box, at the same cutoff. Structures were converged on r²SCAN+rVV10's own forces, to 0.03 eV/Å unless a doubt says otherwise, by our optimiser, in which a learned potential only chooses the next point. Each energy is then a single point with a search for lower electronic states, magnetic ones included. The values in HSE06-D3(BJ), rev-vdW-DF2, RPBE and ωB97M-V are such single points on r²SCAN+rVV10's structures, and not those methods' own minima or saddles. RPBE has no dispersion term, so can put a state that dispersion binds, as it does a large adsorbed molecule, far too high.", "search": "Paths were searched with the potential PET-MAD (PET-MAD-S 1.6, learned from r²SCAN without spin), with D3(BJ) added. From 40 choices of reacting atoms it relaxed 217 poses with the bonds half made, tried to climb from 32 of them to saddles, and drove the bonds from 20 other starts, and found 50 paths, repeats included. The choices were of these sorts: Nb goes to a bridging O of the same Al atom; Nb goes to a bridging O that isn't bonded to that Al atom. 7 of the lowest paths were then tried in DFT. The record gives one that runs downhill from the gas if there is one, and otherwise the lowest, preferring those without side reactions. Each saddle has a negative curvature in DFT, and was followed down on both sides. A lower path, or another reaction altogether, may exist. Any barrier between the gas and the path's start wasn't searched for in DFT.", "zero_point_terms": "They are harmonic, from the vibrations of 12 atoms at and around the reacting bonds, with all the others held.", "warnings": "The optimiser's points go through the program's interface for dynamics, which can warn of a trajectory's energy whenever the search jumps to an unrelated structure. A real change of electronic state at a given structure shows against its single point, and is then listed as a doubt."}, "known_errors": ["This sort of step hasn't been checked against measurements on surfaces.", "A search with twice the effort and another seed led DFT to a highest saddle or a product over 0.1 eV lower in 8 of 28 repeated cases (by up to 1.19 eV), and to another sort of outcome in 3. On bare oxides alone, it found a lower one in 4 of 7. A finer k-mesh changed 14 cases' energies by 0.003 eV on average (0.4% of their mean size), and by at most 0.01.", "Molecules and crystals passed our check of the changes between like cases, against measured or tabulated enthalpies, which include the vibrations that these energies lack. r²SCAN+rVV10's mean errors, with their shares of the enthalpies' mean size, were 0.17 eV (5%) for 19 sublimations of halides, 0.10 eV (9%) for 13 gaseous dimers and adducts, 0.31 eV (33%) for 9 gas reactions that each exchange two to four F for Cl (half of it from InF₃ alone) and 0.33 eV (35%) for 4 reactions that form gaseous acetylacetonates. In the first two groups its values mostly lie above the enthalpies. On r²SCAN+rVV10's structures the four shares were 4, 8, 50 and 52% in HSE06-D3(BJ); 11, 10, 39 and 46% in rev-vdW-DF2; 43, 42, 41 and 53% in RPBE; 4, 5, 35 and 24% in ωB97M-V.", "Energies are electronic ones, extrapolated to no smearing, with no zero-point, thermal or entropy terms and no spin–orbit coupling. They hold for this slab and coverage, and the slab's size wasn't varied for this case.", "Products in which the halogen has also taken the site of one of the surface's O weren't sought, so the series leave out the few that turned up. "], "reacting_bonds": {"site_and_mechanism": "Nb goes to a bridging O of the same Al atom", "bonds_to_form": ["F146–Al139", "Nb141–O126"], "bonds_to_break": ["Nb141–F146"], "bonds_free_to_break_or_stay": ["O126–Al139"]}, "outcome": "One saddle was found on the path.", "values": [{"quantity": "barrier", "definition": "The energy of the saddle less that of the path's start.", "eV": {"r²SCAN+rVV10": 0.13, "HSE06-D3(BJ)": 0.1, "rev-vdW-DF2": 0.08, "RPBE": -0.03, "ωB97M-V": 0.11}, "agreement": "The slab's 4 methods with dispersion span 0.05 eV, or 38% of r²SCAN+rVV10's value.", "zero_point_term_to_add_eV": {"r²SCAN+rVV10": -0.02}}, {"quantity": "saddle's energy from the gas", "definition": "The energy of the saddle less that of the reactants apart. It's negative where the saddle lies below the gas's level.", "eV": {"r²SCAN+rVV10": -4.44, "HSE06-D3(BJ)": -4.24, "rev-vdW-DF2": -3.91, "RPBE": -2.53, "ωB97M-V": -4.29}, "agreement": "The slab's 4 methods with dispersion agree on the sign, and span 0.53 eV, or 12% of r²SCAN+rVV10's value. RPBE, without dispersion, has the same sign as r²SCAN+rVV10.", "zero_point_term_to_add_eV": {"r²SCAN+rVV10": 0.04}}, {"quantity": "reverse barrier", "definition": "The energy of the saddle less that of the path's end.", "eV": {"r²SCAN+rVV10": 0.12, "HSE06-D3(BJ)": 0.16, "rev-vdW-DF2": 0.17, "RPBE": 0.31, "ωB97M-V": 0.15}, "agreement": "The slab's 4 methods with dispersion span 0.05 eV, or 42% of r²SCAN+rVV10's value.", "zero_point_term_to_add_eV": {"r²SCAN+rVV10": 0.0}}, {"quantity": "largest rise", "definition": "Each method's own largest rise from one state to a later one, between the reactants and the products, among the states that it calculated. In r²SCAN+rVV10 it's from the path's start to the saddle.", "eV": {"r²SCAN+rVV10": 0.13, "HSE06-D3(BJ)": 0.1, "rev-vdW-DF2": 0.08, "RPBE": 0.0, "ωB97M-V": 0.11}, "agreement": "The slab's 4 methods with dispersion span 0.05 eV, or 38% of r²SCAN+rVV10's value.", "zero_point_term_to_add_eV": {"r²SCAN+rVV10": -0.02}}, {"quantity": "adsorption energy", "definition": "The energy of the path's start less that of the reactants apart. It's negative where the gas binds. That state is a chemically bound adduct, with Nb141–O126 formed. Only places near the reacting sites were searched.", "eV": {"r²SCAN+rVV10": -4.57, "HSE06-D3(BJ)": -4.34, "rev-vdW-DF2": -3.99, "RPBE": -2.5, "ωB97M-V": -4.4}, "agreement": "The slab's 4 methods with dispersion agree on the sign, and span 0.58 eV, or 13% of r²SCAN+rVV10's value. RPBE, without dispersion, has the same sign as r²SCAN+rVV10.", "zero_point_term_to_add_eV": {"r²SCAN+rVV10": 0.07}}, {"quantity": "reaction energy", "definition": "The energy of the path's end less that of the reactants apart. It's negative where the step releases energy. The product is the minimum in which this path ends, and may not be the lowest.", "eV": {"r²SCAN+rVV10": -4.56, "HSE06-D3(BJ)": -4.4, "rev-vdW-DF2": -4.08, "RPBE": -2.84, "ωB97M-V": -4.44}, "agreement": "The slab's 4 methods with dispersion agree on the sign, and span 0.48 eV, or 11% of r²SCAN+rVV10's value. RPBE, without dispersion, has the same sign as r²SCAN+rVV10.", "zero_point_term_to_add_eV": {"r²SCAN+rVV10": 0.04}}], "rate_constants": {"about": "log₁₀ of rates in s⁻¹ over one saddle at one site, by harmonic transition-state theory. Each takes its method's energies, and r²SCAN+rVV10's quantum vibrations of the atoms that the zero-point terms cover, with those under 50 cm⁻¹ raised to that. The spread is that of the methods with dispersion. It isn't the whole error, since tunnelling, other paths, anharmonic motion and the other atoms' entropy are left out. None is given where a barrier is too low for the theory, or from a molecule that the method binds by under 3kT. They haven't been checked against measurements, and aren't rates of growth or etching.", "tables": [{"of": "From the path's start over the saddle. The molecule can desorb instead, so this doesn't rank gases by how readily they react.", "rates": [{"celsius": 150, "log10_per_second": {"r²SCAN+rVV10": 11.6, "HSE06-D3(BJ)": 12.0, "rev-vdW-DF2": null, "RPBE": null, "ωB97M-V": 11.8}}, {"celsius": 250, "log10_per_second": {"r²SCAN+rVV10": 11.9, "HSE06-D3(BJ)": null, "rev-vdW-DF2": null, "RPBE": null, "ωB97M-V": 12.1}}, {"celsius": 350, "log10_per_second": {"r²SCAN+rVV10": 12.1, "HSE06-D3(BJ)": null, "rev-vdW-DF2": null, "RPBE": null, "ωB97M-V": null}}]}, {"of": "Backwards from the path's end over the saddle.", "rates": [{"celsius": 150, "log10_per_second": {"r²SCAN+rVV10": 10.6, "HSE06-D3(BJ)": 10.1, "rev-vdW-DF2": 10.0, "RPBE": 8.4, "ωB97M-V": 10.3}, "spread_in_decades": 0.6}, {"celsius": 250, "log10_per_second": {"r²SCAN+rVV10": 10.9, "HSE06-D3(BJ)": 10.5, "rev-vdW-DF2": 10.4, "RPBE": 9.1, "ωB97M-V": 10.6}, "spread_in_decades": 0.5}, {"celsius": 350, "log10_per_second": {"r²SCAN+rVV10": 11.1, "HSE06-D3(BJ)": 10.7, "rev-vdW-DF2": 10.7, "RPBE": 9.5, "ωB97M-V": 10.9}, "spread_in_decades": 0.4}]}]}, "notes": ["A separate search over sites and conformers found no product of this equation alone that lies more than 0.05 eV below this path's.", "The bond Nb141–O126 is already made at the path's start, so the reagent is chemically bound there, and any barrier to that bond's forming is unknown."], "states": {"about": "All of these are r²SCAN+rVV10's, unless a key names another method. An atom's number is its place in the cell, and a bonded neighbour is any atom within about 1.3 times the sum of the covalent radii, which at a saddle can be a mere contact. Energies count from the surface before the step, with any arriving gas far away. An imaginary wavenumber is from DFT's curvature along a direction that the optimiser's model gave, so its size is a lower limit. A slab's gap and edges are those of the whole thin slab at its k-points, surface states and underside included, so they aren't the material's own. Where a molecule has no bound empty level, its LUMO is a state of its box. The dipole is the whole cell's, and is positive where its positive end is on top. A bond is called parted once it's over a fifth longer than at first, so its atoms can still be bonded neighbours.", "in_order": [{"state": "the surface before the step", "is": "a minimum", "lengths_Å": {"O126–Al139": 1.69}, "bonded_neighbours_Å": {"O126": "Al139 1.69, Al112 1.80, Al105 1.89", "Al139": "O118 1.69, O130 1.69, O126 1.69"}, "bader_charges_e": {"O126": -1.71, "Al139": 2.55}, "gap_eV": {"r²SCAN+rVV10": 5.37, "HSE06-D3(BJ)": 6.18}, "band_edges_from_the_vacuum_eV": {"r²SCAN+rVV10": {"highest_filled": -6.65, "lowest_empty": -1.28}, "HSE06-D3(BJ)": {"highest_filled": -7.37, "lowest_empty": -1.19}}, "dipole_e_Å": 0.01}, {"state": "the arriving gas", "is": "a molecule of NbF₅", "lengths_Å": {"Nb141–F146": 1.84}, "bonded_neighbours_Å": {"Nb141": "F145 1.84, F144 1.84, F146 1.84, F143 1.87, F142 1.87", "F146": "Nb141 1.84"}, "bader_charges_e": {"Nb141": 3.08, "F146": -0.6}, "homo_lumo_gap_eV": {"r²SCAN+rVV10": 6.54, "HSE06-D3(BJ)": 8.02}}, {"state": "the path's start", "is": "a minimum", "energy_eV": -4.57, "lengths_Å": {"F146–Al139": 1.77, "Nb141–O126": 2.08, "Nb141–F146": 2.19, "O126–Al139": 1.84}, "bonded_neighbours_Å": {"O126": "Al139 1.84, Al112 1.94, Al105 2.03, Nb141 2.08", "Al139": "O130 1.69, O118 1.72, O126 1.84, F146 1.77", "Nb141": "F144 1.85, F142 1.87, F145 2.10, F143 2.19, F146 2.19, O126 2.08, O133 2.15, O119 2.23", "F146": "Al139 1.77, Nb141 2.19"}, "bader_charges_e": {"O126": -1.55, "Al139": 2.58, "Nb141": 3.01, "F146": -0.81, "sum over the atoms from the gas": -0.6}, "gap_eV": {"r²SCAN+rVV10": 2.35, "HSE06-D3(BJ)": 3.49}, "dipole_e_Å": -0.51, "other_bonds_since_the_reactants": "O119–Nb141, O133–Nb141, Al135–F145 and Al140–F143 formed"}, {"state": "the saddle", "is": "a saddle", "energy_eV": -4.44, "lengths_Å": {"F146–Al139": 1.68, "Nb141–O126": 1.95, "Nb141–F146": 2.73, "O126–Al139": 1.89}, "angles_deg": {"Nb141–F146–Al139": 82, "O126–Al139–F146": 90, "F146–Nb141–O126": 63, "Al139–O126–Nb141": 103}, "imaginary_wavenumber_per_cm": 107, "bonded_neighbours_Å": {"O126": "Al139 1.89, Al112 2.00, Al105 2.32, Nb141 1.95", "Al139": "F146 1.68, O130 1.70, O118 1.73, O126 1.89", "Nb141": "F144 1.85, F142 1.87, F145 2.10, F143 2.20, O126 1.95, O133 2.17, O119 2.19", "F146": "Al139 1.68"}, "bader_charges_e": {"O126": -1.45, "Al139": 2.59, "Nb141": 2.99, "F146": -0.86, "sum over the atoms from the gas": -0.68}, "gap_eV": {"r²SCAN+rVV10": 2.46, "HSE06-D3(BJ)": 3.64}, "dipole_e_Å": -0.64, "other_bonds_since_the_reactants": "O119–Nb141, O133–Nb141, Al135–F145 and Al140–F143 formed, and Al105–O126 parted"}, {"state": "the path's end", "is": "a minimum", "energy_eV": -4.56, "lengths_Å": {"F146–Al139": 1.65, "Nb141–O126": 1.88, "Nb141–F146": 3.48, "O126–Al139": 1.94}, "bonded_neighbours_Å": {"O126": "Nb141 1.88, Al139 1.94, Al112 2.14", "Al139": "F146 1.65, O130 1.72, O118 1.74, O126 1.94", "Nb141": "F144 1.85, F142 1.87, F145 2.12, F143 2.20, O126 1.88, O119 2.16, O133 2.18", "F146": "Al139 1.65"}, "bader_charges_e": {"O126": -1.36, "Al139": 2.6, "Nb141": 2.97, "F146": -0.88, "sum over the atoms from the gas": -0.76}, "gap_eV": {"r²SCAN+rVV10": 2.61, "HSE06-D3(BJ)": 3.81}, "dipole_e_Å": -0.79, "other_bonds_since_the_reactants": "O119–Nb141, O133–Nb141, Al135–F145 and Al140–F143 formed, and Al105–O126 parted"}]}, "structures": {"about": "Positions in Å of the reacting groups and the atoms that hold them, with the vacuum along +z. The minima and saddles are r²SCAN+rVV10's. The slab is periodic in its plane, so two bonded atoms may be printed a cell apart.", "the path's start": "Al105 9.91 6.75 11.23; Al112 7.19 6.23 11.72; O118 10.48 3.60 12.59; O119 9.70 8.14 12.71; O126 8.82 5.83 12.68; O130 7.67 3.07 12.61; O133 11.26 6.29 12.59; Al135 12.61 7.35 13.09; Al139 8.93 4.06 13.16; Al140 8.06 8.78 13.13; Nb141 9.95 6.57 14.27; F142 11.14 5.20 14.76; F143 8.35 8.00 14.68; F144 9.83 6.83 16.09; F145 11.75 7.59 14.63; F146 8.80 4.77 14.77", "the saddle": "Al105 9.95 6.78 11.19; Al112 7.19 6.22 11.75; O118 10.46 3.58 12.57; O119 9.68 8.12 12.67; O126 8.76 5.77 12.91; O130 7.67 3.06 12.58; O133 11.24 6.29 12.56; Al135 12.60 7.35 13.09; Al139 8.93 3.93 13.31; Al140 8.05 8.81 13.11; Nb141 9.91 6.62 14.24; F142 11.00 5.18 14.71; F143 8.41 8.17 14.70; F144 9.66 6.71 16.07; F145 11.73 7.58 14.64; F146 8.73 4.27 14.95", "the path's end": "Al105 9.98 6.80 11.13; Al112 7.17 6.20 11.77; O118 10.45 3.58 12.55; O119 9.65 8.10 12.63; O126 8.67 5.67 13.21; O130 7.68 3.07 12.56; O133 11.20 6.28 12.55; Al135 12.59 7.33 13.09; Al139 8.97 3.78 13.45; Al140 8.04 8.83 13.10; Nb141 9.87 6.68 14.24; F142 10.79 5.12 14.72; F143 8.46 8.30 14.70; F144 9.53 6.69 16.06; F145 11.78 7.50 14.66; F146 8.82 3.47 15.07"}, "run_times": ["search for a molecule's low forms with the learned potential OrbMol-v2 (6 atoms): 16 s on 8 vCPUs (AMD EPYC).", "search for the step's paths with the learned potential PET-MAD and D3(BJ) (146 atoms): 4,636 s on 16 vCPUs (AMD EPYC).", "r²SCAN+rVV10 relaxation, with the learned potential PET-MAD choosing the steps, 7 runs (140 to 146 atoms): 62 to 126 s each on 16 vCPUs (AMD EPYC, Intel Xeon).", "r²SCAN+rVV10 single point, with a search for lower electronic states, 10 runs (140 to 146 atoms): 54 to 128 s each on 16 vCPUs (AMD EPYC, Intel Xeon).", "r²SCAN+rVV10 relaxation of a molecule in the DFT code, with the learned potential PET-MAD choosing the steps (6 atoms): 18 s on 8 vCPUs (AMD EPYC).", "r²SCAN+rVV10 single point of a molecule in the DFT code, with a search for lower electronic states (6 atoms): 21 s on 8 vCPUs (AMD EPYC).", "r²SCAN+rVV10 search for saddles and their ends in the DFT code, with the learned potential PET-MAD choosing the steps (146 atoms): 1,509 s on 16 vCPUs (Intel Xeon).", "search for the lowest product with the learned potential PET-MAD and D3(BJ) (146 atoms): 452 s on 16 vCPUs (Intel Xeon).", "rev-vdW-DF2 single point of a molecule in the DFT code, with a search for lower electronic states (6 atoms): 17 s on 8 vCPUs (AMD EPYC).", "RPBE single point of a molecule in the DFT code, with a search for lower electronic states (6 atoms): 10 s on 8 vCPUs (AMD EPYC).", "HSE06-D3(BJ) single point of a molecule in the DFT code, with a search for lower electronic states (6 atoms): 21 s on 8 vCPUs (AMD EPYC).", "ωB97M-V single point of a molecule in the DFT code, with a search for lower electronic states (6 atoms): 43 s on 8 vCPUs (AMD EPYC).", "rev-vdW-DF2 single point, with a search for lower electronic states (140 atoms): 47 s on 16 vCPUs (Intel Xeon).", "RPBE single point, with a search for lower electronic states (140 atoms): 20 s on 16 vCPUs (AMD EPYC).", "HSE06-D3(BJ) single point, with a search for lower electronic states (140 atoms): 12 s on one H200.", "ωB97M-V single point, with a search for lower electronic states (140 atoms): 18 s on one H200.", "rev-vdW-DF2 single points on 3 structures in the DFT code, with a search for lower electronic states (146 atoms): 226 s on 16 vCPUs (Intel Xeon).", "RPBE single points on 3 structures in the DFT code, with a search for lower electronic states (146 atoms): 115 s on 16 vCPUs (Intel Xeon).", "HSE06-D3(BJ) single points on 3 structures in the DFT code, with a search for lower electronic states (146 atoms): 35 s on one H200.", "ωB97M-V single points on 3 structures in the DFT code, with a search for lower electronic states (146 atoms): 59 s on one H200.", "r²SCAN+rVV10 force constants by finite differences in the DFT code, 4 runs (140 to 146 atoms): 233 to 553 s each on 16 vCPUs (AMD EPYC).", "r²SCAN+rVV10 force constants by finite differences in the DFT code (6 atoms): 108 s on 8 vCPUs (AMD EPYC)."]}